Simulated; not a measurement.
{"formula": "La3(TeO6)(BO3)", "space_group": "P6_3", "property": "spin–orbit splittings at the band edges", "method": {"name": "r²SCAN with spin–orbit coupling", "program": "dft", "known_error": "In our tests on 11 semiconductors with no atom heavier than tellurium, r²SCAN's split-off energies were typically 5% under the measured ones (in Carrier and Wei, arXiv:cond-mat/0403409), while its gaps are usually too narrow, and its spin splittings have had only one test against measurement (Sakano et al., arXiv:1205.3005)."}, "notes": ["The bands, and so the gap, were made self-consistent with spin–orbit coupling, with no atom moved.", "Coordinates of k are in the reciprocal axes of the conventional cell.", "The remaining notes are on the crystal's structure and ground state.", "The gap in r²SCAN is typically 20 to 30% too narrow, by our tests."], "structure": {"cell": {"a": 8.929, "c": 5.685}, "sites": [["La", "6c", 0.0729, 0.3523, 0], ["B", "2a", 0, 0, 0.334], ["Te", "2b", "1/3", "2/3", 0.4588], ["O", "6c", 0.0393, 0.1697, 0.3414], ["O", "6c", 0.1365, 0.605, 0.25], ["O", "6c", 0.2236, 0.7579, 0.6541]], "relaxed_in": "r²SCAN", "starting_structure": "a guess, made by putting other elements into another crystal's structure, and relaxing or resizing it with learned potentials"}, "values": {"r²SCAN_gap_without_the_coupling_eV": 4.32, "r²SCAN_gap_with_the_coupling_eV": 4.32, "valence_top_at": "near k = (0, 0, 0.25)", "conduction_bottom_at": "Γ", "valence_spin_splitting_meV": 1, "conduction_spin_splitting_meV": 0, "conduction_spin_splitting_coefficient_α_eV_Å": "under 0.05"}, "ground_state": {"method": "r²SCAN", "program": "dft", "energy_above_hull_meV_per_atom": 0, "magnetic_order": "none"}, "notes_on_the_results": {"notes": ["Without the coupling, neither edge is a threefold level that lies clear of the other bands, so no split-off energy is given.", "Spins at the valence edge: the band's two branches lie within 1 meV of each other. The edge is a valley away from the k-points at which time reversal makes them meet, so it has no linear coefficient. Of such points the band comes nearest to the edge at M, 23 meV lower, near which its branches part by 2αk, with α of 0.18 eV Å roughly along [1 2 0] and next to nothing across it.", "Spins at the conduction edge: the band's two branches lie within 1 meV of each other. Near Γ they have no splitting that is linear in k, or one with a coefficient under 0.05 eV Å. The fit gives about 0.022, which is too small to be resolved here."]}, "run_times": {"this_property": ["r²SCAN+SOC single point with band energies (28 atoms, 36 k-points, with a search for the band edges over many further k-points): 2.0 min on 16 vCPUs (AMD EPYC)."]}}